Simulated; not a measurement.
{"formula": "Hf2Cu", "space_group": "I4/mmm", "property": "relaxed structure and ground state", "method": {"name": "vdW-DF-cx", "program": "VASP 6.6.1", "in_general": "The crystal is relaxed with density functional theory in VASP, a plane-wave PAW code, using vdW-DF-cx, a nonlocal van der Waals functional, with spin. DFT starts from a learned potential's guess (PET-MAD or PET-OMat) where that lies near the starting structure, and from the starting structure too where the guess goes far. A few collinear magnetic orders are tried wherever a moment survives, and the relaxation keeps the starting symmetry unless such an order lowers it. All this is at 0 K, for perfectly ordered crystals, without zero-point energy, spin–orbit coupling or a Hubbard U. VASP gives the energies, forces and stresses, and our own optimiser moves the atoms and the cell, with the stress corrected for the finite cutoff."}, "values": {"volume_Å3_per_atom": 18.11, "density_g_per_cm3": 12.85, "formation_energy_eV_per_atom": -0.167, "band_gap_eV": 0.0, "magnetic_order": "none"}, "structure": {"cell": {"a": 3.141, "c": 11.01}, "sites": [["Hf", "4e", 0, 0, 0.344], ["Cu", "2a", 0, 0, 0]], "relaxed_in": "vdW-DF-cx", "starting_structure": "a measured one from the Crystallography Open Database", "before_relaxation": {"space_group": "I4/mmm", "cell": {"a": 3.17, "c": 11.133}, "sites": [["Hf", "4e", 0, 0, 0.34], ["Cu", "2a", 0, 0, 0]]}}, "measured": ["Measured at an unlisted temperature: a = 3.170 Å and c = 11.133 Å (Transactions of the Metallurgical Society of AIME 224, 195, 1962; COD 1524980). The relaxed volume is 2.9% smaller. In the measured cell, the relaxed fractional coordinates put every atom within 0.05 Å of its measured place."], "notes_on_the_results": {"notes": ["Relaxed Hf₂Cu: space group I4/mmm, 3 atoms in the primitive cell, 18.11 Å³ per atom, 12.85 g/cm³", "Neighbours: Hf has 4 Cu at 2.81 Å and 9 Hf (4 at 3.04, 4 at 3.14 and 1 at 3.44 Å). Cu has 8 Hf at 2.81 Å and 4 Cu at 3.14 Å [distorted cuboctahedron].", "Formation energy: −0.167 eV per atom, from hcp Hf (space group P6_3/mmc) and fcc Cu (space group Fm-3m).", "Magnetism: no moments. No lower state came from starting with parallel spins.", "Band gap (vdW-DF-cx): none, so it is a metal. The density of states at the Fermi level, averaged over about 0.1 eV, is 0.46 per eV per atom."]}, "run_times": {"this_calculation": ["VASP, vdW-DF-cx single point, 3 runs (3 atoms, light settings): from 20 s (400 k-points) to 35 s (400 k-points, spin-polarised) on 16 vCPUs, summing to 86 s.", "The learned potential PET-OMat, finite-difference Hessian to precondition DFT's relaxation, 2 runs (3 atoms): 13 to 15 s each on 4 vCPUs (Intel Xeon).", "VASP, vdW-DF-cx relaxation, 2 runs (3 atoms, 3 steps): 57 s (400 k-points) and 2.1 min (1,944 k-points) on 16 vCPUs (AMD EPYC).", "VASP, vdW-DF-cx single point with band energies (3 atoms, 800 k-points, bands at 184 k-points): 34 s on 16 vCPUs (AMD EPYC).", "Together these used 82 vCPU-minutes."]}}